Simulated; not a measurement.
{"material": "amorphous SiO₂/largely crystalline HfO₂ with an oxide layer of 50% La and 50% Sc", "family": "dipole layers between amorphous silica and largely crystalline hafnia", "design": {"dopant": "La", "codopant": "Sc", "share": 50}, "added_cations_1e14_per_cm2": {"La": 3.63, "Sc": 3.63}, "method": "Learned potentials made this structure. NEP89 quenched the two films, and PET-MAD relaxed them, and then, with every mass set to 25 u, melted the middle of the stack at 5000 K, held it at 3200 K for 4.5 ps, cooled it to 1400 K in 9 ps and then to 100 K, and relaxed it. r²SCAN at 500 eV (PAW, Γ point, dipole correction) then relaxed it for up to 12 steps, towards 0.12 eV/Å. Atoms tagged 0 stayed where the potentials put them, and those tagged 2 moved as one body. The undoped stacks' and crystalline oxides' values were calculated beforehand in the DFT code, with the same PAW files. A threshold shift is the vacuum step of a blank, which is the same stack with a layer of HfO₂, less this stack's.", "check_against_measurements": "This method missed its check: for six elements, differences between mean shifts were 0.32 V off, where 0.25 was allowed and predicting no change gives 0.44. That supports a large change's direction, and not its size. The other quantities are unchecked. Measured with Sc alone, in other stacks: −0.05 V for a whole film of its oxide, with fixed charge taken out (Adachi et al., ECS Transactions 11(4), 157, 2007).", "limits": "There is no silicon channel, gate metal or fixed charge, and the layer was put at the interface by hand. The potentials have no explicit long-range electrostatics. PET-MAD's energies favour large dipoles more than r²SCAN's do, so it probably exaggerates differences between layers. The slab's free faces can set its gap. The melt's height is fixed by an assumed volume for each oxide, which the added thickness mostly repeats.", "note": "This is one small glass. Its step scatters from glass to glass by 0.6 to 1.2 V, depending on the layer, so only the mean of many is a prediction. A state's shares are as the DFT code divides it among the atoms, and another division would give other shares.", "zero_of_the_shifts": "The blank only adds HfO₂ to HfO₂, which should shift nothing, yet its vacuum step lies 0.26 ± 0.05 V from that of the stack with no layer, for an unknown cause. So the zero of these shifts is unsure by about that much, and those from the blank were mostly more negative than the measured ones.", "threshold_shift_of_all_cells_V": {"mean": -0.437, "standard_error": 0.065, "cells": 128, "mean_from_the_stack_with_no_layer": -0.172}, "r2SCAN": {"vacuum_step_hafnia_less_silica_eV": -0.69, "slab_gap_eV": 4.323, "highest_filled_state_shares": {"O": 0.95, "Si": 0.0, "Hf": 0.05, "La": 0.0, "Sc": 0.0}, "lowest_empty_state_shares": {"O": 0.29, "Si": 0.01, "Hf": 0.14, "La": 0.28, "Sc": 0.29}, "threshold_shift_V": -0.811, "largest_force_left_eV_per_angstrom": 0.158, "dopants": {"La": {"effective_coordination_number": 4.69, "oxygen_bond_angstrom": 2.408, "share_of_its_oxygens_on_Si": 0.44, "share_of_its_oxygens_on_Hf": 0.56}, "Sc": {"effective_coordination_number": 5.32, "oxygen_bond_angstrom": 2.12, "share_of_its_oxygens_on_Si": 0.14, "share_of_its_oxygens_on_Hf": 0.81}}, "Si_O_Si_bridges": 43, "oxygens_on_one_Si": 10, "O_O_bonds": 0}, "structure_from_the_learned_potentials": {"cell_angstrom": [10.5, 10.5, 29.0], "elements": "O Si O O O O Si O O O Si O O O Si O O Si O Si O Si O O O Si O Si Si O Si Si O O O O Si O O O O O Si O O O O O Si Si Si Si O O O O O O O O Si O O Si Si Si O O Si O Si O O Hf O Hf Hf Hf Hf O Hf O Hf Hf O O Hf O Hf O Hf O Hf O O Hf O O O Hf O Hf O O O O O O O O O O Hf O O O O O O O O O O O Hf Hf Hf O Hf O O Hf O O O O Hf O Hf O Hf O O O O O La O O La Sc O O La Sc Sc Sc O La O O O O O", "tags": "01010000100110100100010101110100001000111101111011010101101111101001001111221122122112121211222211111221222112212122211112221221111212111222212111111111111111111111", "positions_angstrom": [[2.121, 7.28, 5.277], [6.667, 9.388, 9.767], [10.264, 1.556, 8.012], [5.009, 1.613, 14.226], [2.691, 8.242, 7.766], [8.355, 8.876, 6.831], [4.831, 10.38, 6.16], [0.05, 10.174, 6.051], [5.828, 1.49, 11.758], [6.27, 8.581, 8.399], [0.687, 0.964, 6.788], [0.954, 0.683, 11.556], [1.523, 2.565, 9.93], [10.127, 7.461, 5.648], [0.611, 10.295, 12.896], [0.096, 8.623, 8.064], [5.405, 4.219, 6.426], [5.998, 4.757, 9.915], [1.073, 3.748, 7.616], [0.381, 2.865, 8.771], [3.674, 9.359, 5.582], [8.741, 4.03, 10.741], [3.021, 3.514, 5.754], [7.879, 8.703, 10.558], [0.8, 4.905, 5.293], [2.536, 6.286, 14.007], [3.87, 5.521, 13.463], [4.622, 1.159, 12.745], [0.868, 6.426, 5.86], [1.57, 6.473, 12.644], [1.425, 3.586, 6.041], [3.498, 0.993, 8.383], [4.831, 1.484, 5.686], [4.603, 10.494, 7.753], [6.888, 0.531, 9.597], [6.742, 6.724, 6.669], [9.913, 8.779, 6.601], [4.023, 2.496, 7.985], [3.224, 0.662, 9.928], [1.766, 5.216, 15.031], [8.087, 2.557, 11.018], [7.599, 5.09, 10.133], [6.857, 8.356, 6.913], [3.181, 8.279, 11.672], [0.564, 8.754, 12.153], [9.789, 3.783, 9.526], [5.252, 5.261, 11.26], [1.055, 6.288, 7.479], [1.702, 7.71, 11.578], [5.343, 5.769, 12.822], [1.317, 7.613, 8.369], [4.699, 8.678, 12.001], [0.813, 2.128, 5.638], [4.678, 9.989, 12.991], [2.126, 0.716, 7.531], [3.238, 1.819, 12.155], [8.027, 5.939, 16.247], [6.137, 9.443, 5.917], [5.947, 3.132, 9.725], [1.34, 7.348, 10.012], [2.202, 1.468, 10.924], [9.282, 4.777, 12.066], [5.536, 7.452, 12.705], [5.452, 5.758, 7.04], [6.704, 1.889, 10.478], [3.242, 7.932, 6.248], [4.287, 6.706, 6.433], [5.316, 9.18, 10.635], [4.372, 2.923, 6.442], [5.309, 5.519, 8.646], [2.688, 4.415, 16.148], [6.47, 5.027, 13.678], [0.592, 2.013, 19.746], [7.653, 5.711, 18.314], [2.415, 3.352, 21.702], [4.165, 4.767, 22.188], [2.348, 3.085, 19.463], [9.262, 2.969, 19.475], [4.165, 10.014, 22.202], [5.919, 5.879, 21.908], [5.91, 8.309, 19.595], [9.414, 3.349, 21.706], [0.665, 4.764, 22.188], [2.432, 8.244, 19.68], [1.97, 4.299, 17.646], [2.414, 0.627, 21.906], [9.348, 8.307, 19.689], [4.164, 8.64, 23.673], [0.543, 0.396, 18.396], [7.661, 3.391, 23.661], [4.078, 0.384, 18.214], [8.815, 7.273, 14.119], [9.416, 2.098, 23.29], [2.414, 8.601, 21.718], [4.161, 3.395, 23.659], [0.666, 10.012, 22.202], [9.37, 6.959, 18.074], [9.455, 4.423, 18.128], [7.629, 9.701, 20.029], [0.601, 5.817, 18.413], [4.178, 1.969, 19.529], [7.667, 4.764, 22.191], [0.664, 6.199, 23.719], [5.799, 9.595, 18.006], [4.165, 0.956, 23.718], [5.912, 3.354, 21.704], [5.912, 8.602, 21.718], [0.67, 10.489, 16.338], [9.362, 1.549, 17.852], [0.666, 0.954, 23.72], [0.668, 3.393, 23.659], [5.966, 6.891, 18.042], [2.415, 7.346, 23.297], [4.068, 4.464, 19.881], [7.67, 6.198, 23.722], [9.415, 0.621, 21.91], [5.917, 0.627, 21.908], [0.866, 4.565, 19.992], [2.278, 1.6, 17.864], [2.905, 7.651, 14.752], [7.644, 7.146, 19.866], [9.416, 5.877, 21.904], [9.413, 8.598, 21.717], [4.165, 6.2, 23.717], [5.878, 3.124, 19.59], [7.664, 10.012, 22.204], [5.915, 2.102, 23.289], [9.72, 0.056, 13.629], [2.009, 1.278, 15.495], [7.648, 4.42, 20.045], [6.111, 4.25, 17.959], [2.416, 2.103, 23.287], [4.139, 9.774, 20.023], [2.414, 5.879, 21.903], [3.531, 10.341, 16.165], [0.348, 7.629, 16.055], [8.937, 7.832, 16.044], [7.665, 0.953, 23.723], [9.416, 7.345, 23.297], [0.665, 8.64, 23.673], [5.917, 7.348, 23.299], [4.172, 7.23, 19.857], [7.66, 8.639, 23.675], [1.861, 0.017, 13.906], [0.359, 2.382, 15.122], [9.409, 9.532, 18.142], [5.694, 10.115, 15.434], [3.151, 2.979, 15.594], [7.984, 9.775, 15.991], [5.73, 3.445, 15.631], [9.379, 1.047, 15.401], [8.018, 2.621, 15.162], [4.081, 5.186, 16.387], [8.86, 7.291, 11.964], [7.675, 0.258, 18.223], [2.001, 8.633, 16.262], [4.283, 5.857, 18.318], [0.626, 9.744, 20.105], [9.1, 4.483, 14.585], [5.655, 1.42, 17.147], [2.366, 6.912, 17.969], [0.639, 7.194, 19.889], [7.469, 1.896, 19.509], [2.313, 9.536, 18.171]]}, "structure_after_r2SCAN": {"cell_angstrom": [10.5, 10.5, 29.0], "elements": "O Si O O O O Si O O O Si O O O Si O O Si O Si O Si O O O Si O Si Si O Si Si O O O O Si O O O O O Si O O O O O Si Si Si Si O O O O O O O O Si O O Si Si Si O O Si O Si O O Hf O Hf Hf Hf Hf O Hf O Hf Hf O O Hf O Hf O Hf O Hf O O Hf O O O Hf O Hf O O O O O O O O O O Hf O O O O O O O O O O O Hf Hf Hf O Hf O O Hf O O O O Hf O Hf O Hf O O O O O La O O La Sc O O La Sc Sc Sc O La O O O O O", "tags": "01010000100110100100010101110100001000111101111011010101101111101001001111221122122112121211222211111221222112212122211112221221111212111222212111111111111111111111", "positions_angstrom": [[2.121, 7.28, 5.277], [6.623, 9.353, 9.783], [10.264, 1.556, 8.012], [4.748, 1.252, 14.3], [2.691, 8.242, 7.766], [8.355, 8.876, 6.831], [4.831, 10.38, 6.16], [0.05, 10.174, 6.051], [5.698, 1.442, 11.864], [6.27, 8.581, 8.399], [0.687, 0.964, 6.788], [0.792, 0.71, 11.32], [1.572, 2.627, 9.884], [10.127, 7.461, 5.648], [0.285, 10.298, 12.585], [0.096, 8.623, 8.064], [5.405, 4.219, 6.426], [5.916, 4.73, 9.928], [1.073, 3.748, 7.616], [0.381, 2.865, 8.771], [3.674, 9.359, 5.582], [8.656, 3.912, 10.746], [3.021, 3.514, 5.754], [7.879, 8.719, 10.514], [0.8, 4.905, 5.293], [2.134, 6.171, 13.798], [3.452, 5.446, 13.181], [4.431, 1.034, 12.758], [0.868, 6.426, 5.86], [1.174, 6.473, 12.479], [1.425, 3.586, 6.041], [3.498, 0.993, 8.383], [4.831, 1.484, 5.686], [4.603, 10.494, 7.753], [6.694, 0.501, 9.657], [6.742, 6.724, 6.669], [9.913, 8.779, 6.601], [4.023, 2.496, 7.985], [3.211, 0.659, 9.926], [1.265, 5.062, 14.668], [7.976, 2.457, 11.003], [7.53, 4.99, 10.129], [6.857, 8.356, 6.913], [2.999, 8.127, 11.484], [0.348, 8.771, 11.872], [9.746, 3.712, 9.555], [5.131, 5.374, 11.18], [1.055, 6.288, 7.479], [1.484, 7.685, 11.449], [5.001, 5.714, 12.767], [1.317, 7.613, 8.369], [4.481, 8.551, 11.881], [0.813, 2.128, 5.638], [4.331, 9.876, 12.799], [2.126, 0.716, 7.531], [3.089, 1.783, 12.166], [7.404, 6.085, 15.889], [6.137, 9.443, 5.917], [5.78, 3.107, 9.845], [1.201, 7.217, 9.929], [2.134, 1.471, 10.871], [9.133, 4.634, 12.1], [5.189, 7.404, 12.828], [5.452, 5.758, 7.04], [6.544, 1.841, 10.558], [3.242, 7.932, 6.248], [4.287, 6.706, 6.433], [5.281, 8.962, 10.603], [4.372, 2.923, 6.442], [5.309, 5.519, 8.646], [2.155, 4.241, 15.795], [6.009, 4.873, 13.651], [-0.058, 1.894, 19.316], [6.987, 5.679, 17.94], [1.73, 3.247, 21.274], [3.481, 4.661, 21.76], [1.673, 2.987, 19.083], [8.682, 2.97, 19.025], [3.48, 9.908, 21.773], [5.235, 5.773, 21.48], [5.279, 8.24, 19.181], [8.729, 3.243, 21.278], [-0.02, 4.659, 21.76], [1.855, 8.059, 19.296], [1.334, 4.15, 17.221], [1.73, 0.521, 21.477], [8.703, 8.229, 19.289], [3.479, 8.534, 23.245], [-0.139, 0.268, 17.994], [6.976, 3.286, 23.233], [3.442, 0.317, 17.925], [8.604, 7.39, 13.894], [8.731, 1.992, 22.862], [1.73, 8.495, 21.29], [3.477, 3.289, 23.231], [-0.019, 9.907, 21.773], [8.708, 6.831, 17.811], [8.825, 4.331, 17.504], [6.972, 9.632, 19.596], [-0.011, 5.79, 17.916], [3.388, 1.841, 19.308], [6.982, 4.659, 21.763], [-0.02, 6.093, 23.291], [5.164, 9.566, 17.58], [3.481, 0.85, 23.29], [5.228, 3.249, 21.276], [5.228, 8.496, 21.29], [0.05, 10.244, 15.938], [8.714, 1.423, 17.431], [-0.019, 0.849, 23.292], [-0.017, 3.288, 23.231], [5.331, 6.905, 17.566], [1.731, 7.24, 22.869], [3.397, 4.338, 19.448], [6.986, 6.093, 23.294], [8.73, 0.516, 21.482], [5.232, 0.521, 21.48], [0.087, 4.447, 19.524], [1.631, 1.452, 17.453], [2.497, 7.526, 14.583], [6.949, 7.075, 19.495], [8.732, 5.771, 21.476], [8.729, 8.492, 21.288], [3.48, 6.094, 23.289], [5.213, 2.917, 19.113], [6.979, 9.906, 21.775], [5.231, 1.997, 22.86], [9.35, 0.08, 13.204], [1.461, 1.156, 15.257], [7.069, 4.362, 19.595], [5.457, 4.251, 17.61], [1.731, 1.998, 22.859], [3.506, 9.632, 19.611], [1.729, 5.773, 21.475], [3.007, 10.2, 15.919], [-0.137, 7.225, 16.038], [8.447, 7.821, 15.832], [6.981, 0.848, 23.295], [8.732, 7.239, 22.869], [-0.019, 8.534, 23.245], [5.232, 7.242, 22.871], [3.61, 7.091, 19.504], [6.976, 8.533, 23.247], [1.472, -0.092, 13.673], [-0.18, 2.255, 14.908], [8.732, 9.356, 17.635], [5.009, 9.302, 15.186], [2.647, 2.816, 15.231], [7.299, 9.689, 15.53], [5.26, 3.288, 15.372], [8.764, 0.898, 15.006], [7.543, 2.543, 14.922], [3.52, 5.049, 16.011], [8.791, 7.138, 11.798], [6.978, 0.299, 17.888], [1.393, 8.49, 16.003], [3.715, 5.731, 17.946], [-0.15, 9.661, 19.688], [8.79, 4.332, 14.607], [5.088, 1.578, 17.412], [1.865, 6.748, 17.634], [0.033, 7.112, 19.44], [6.954, 1.854, 19.231], [1.626, 9.402, 17.85]]}, "run_times": ["melt and quench of 2 cells with the learned potential PET-MAD, 64 runs (164 atoms): 2,180 to 5,998 s each on 4 vCPUs (AMD EPYC, Intel Xeon).", "r²SCAN relaxation, 128 runs (164 atoms): 141 to 934 s each on 16 vCPUs (AMD EPYC, Intel Xeon).", "HSE06 single point, 4 runs (164 atoms): 595 to 769 s each on 16 vCPUs (AMD EPYC, Intel Xeon)."]}